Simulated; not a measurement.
{"material": "amorphous Si₁O₀.₈N₀.₈ on monolayer WSe₂", "family": "amorphous insulators on monolayer channels", "design": {"channel": "WSe2", "host": "Si", "guest": null, "share": 0.2, "nitrogen": 0.5}, "what": "one periodic stack of amorphous Si₁O₀.₈N₀.₈ and monolayer WSe₂, with two interfaces", "formula": "W12H8N48O48Se24Si58", "method": "A stack is periodic, with one perfect trigonal prismatic sheet of 12 formula units between the two faces of a film of the insulator. The film was melted and quenched alone by the learned potential PET-MAD, with every mass set to 25 u, and four hydrogens on each face, which extra anions balance (two H₂O in an oxide). Restraints kept it within 21 Å, the anions apart, and each hydrogen on an anion near its face. That potential, with D3's dispersion, laid the sheet on the film and set the stack's height. Then r²SCAN+rVV10 relaxed its atoms for up to about eight steps at Γ, and r²SCAN at one other k-point lined up the sheet and the film's middle by the potentials at their atoms. The insulator's edges are medians over 5 cells of the glass alone, which PET-MAD quenched and r²SCAN relaxed. They are from PBE0 with 1/ε∞ of exact exchange, in one snapshot of PET-MAD's zero-point and 300 K vibrations. The sheet is cut from the 2H crystal, as r²SCAN+rVV10 relaxes that. Its edges are the free sheet's in HSE06, each moved as spin–orbit coupling moves r²SCAN's. The code is our DFT code, but for the crystal, the spin–orbit shifts and the glass's ε∞, which are VASP's.", "check_against_measurements": {"summary": "This method failed its check, against 20 barriers for holes by photoemission on MoS₂ and WS₂ of one or more layers. A change of insulator was 1.31 eV off (root mean square), where 0.5 was allowed and predicting no change gives 1.28. The values were 1.0 eV off, and the worst, one each of TiO₂ and ZnO, 2.5 eV. Three changes of channel on silica were 0.95 eV off, against 0.57. Six conduction edges by internal photoemission were from 0.4 eV too low to 1.4 eV too high. These figures are from before hydrogen was tethered to the anions in the melt. The channel's gap, which the barrier for electrons subtracts, is unchecked, as are the density, the permittivity and the bonds.", "properties": {}}, "caveats": ["The barriers rest on the dipoles of the film's faces, which the potential and the assumed amount of hydrogen set, and the standard errors leave that out. The potential feels no long-range field, and nothing keeps a film unpolarised. So a stack's barriers are for the film's middle, between faces whose own can differ by 2 eV. An insulator that is grown on a sheet may meet it quite differently, and its screening of the sheet's gap isn't included.", "A stack has a gap if r²SCAN gives it over 0.3 eV at its one k-point. The others are averaged in, and the mean is unsound if they are the majority.", "By our own rule, a cell is partly crystallised if its cations' strongest Bragg peak is over half a perfect crystal's. Glassy ones have 0.15 to 0.4 of it, and some lie between.", "The hybrid's gaps of these glasses can miss those of real films by about 2 eV either way. Silica's is 9.9 eV against a measured 8.9 (Afanas'ev and Stesmans, 2000).", "The quick quench leaves defects in some films, such as molecules of water, or silicon with under four anions."], "against_photoemission": "This very pair wasn't compared. In the check's SiO₂ on multilayer WSe₂, the insulator's conduction edge over the channel's valence edge is 0.41 eV below one group's measured value. Nitrogen moves the valence edge, and this design may miss by another amount.", "this_stack": {"electron_barrier_ev": 3.237, "hole_barrier_ev": 1.428, "r2scan_gap_at_one_k_point_ev": 0.028}, "mean_of_all_stacks": {"electron_barrier_ev": 1.85, "hole_barrier_ev": 2.815, "percent_with_a_gap": 50.0}, "partly_crystallised": false, "strongest_bragg_peak_of_the_cations": 0.171, "closest_pair_across_without_hydrogen": {"atoms": "Se–Si", "angstrom": 2.58}, "hydrogens_on_no_anion": 0, "oxygens_with_two_or_more_hydrogens": 0, "silicons_with_under_four_anions": 7, "quench_ps": 13.8, "structure_from_learned_potential": {"lattice_angstrom": [[11.424, 0.0, 0.0], [-5.712, 9.894, 0.0], [0.0, 0.0, 28.125]], "sites_fractional": [["W", 0.1696, 0.6854, 0.0546], ["Se", 0.8355, 0.3533, 0.9955], ["Se", 0.8347, 0.3521, 0.1132], ["W", 0.3367, 0.0175, 0.0532], ["Se", 0.0029, 0.6845, 0.9948], ["Se", 0.0009, 0.6862, 0.1134], ["W", 0.1711, 0.1857, 0.0529], ["Se", 0.8353, 0.8511, 0.9948], ["Se", 0.8348, 0.8509, 0.113], ["W", 0.3357, 0.518, 0.054], ["Se", 0.0018, 0.1855, 0.9948], ["Se", 0.0047, 0.1861, 0.1114], ["W", 0.5024, 0.8517, 0.0543], ["Se", 0.1683, 0.5192, 0.9957], ["Se", 0.1694, 0.5183, 0.1136], ["W", 0.5029, 0.3519, 0.0525], ["Se", 0.1691, 0.0168, 0.9942], ["Se", 0.1709, 0.019, 0.1119], ["W", 0.6688, 0.6839, 0.0539], ["Se", 0.336, 0.3527, 0.9937], ["Se", 0.3378, 0.3513, 0.1121], ["W", 0.8349, 0.0177, 0.0541], ["Se", 0.5024, 0.6851, 0.995], ["Se", 0.5024, 0.6842, 0.1133], ["W", 0.6693, 0.1848, 0.0538], ["Se", 0.3357, 0.85, 0.9947], ["Se", 0.3365, 0.8525, 0.1135], ["W", 0.8344, 0.5192, 0.0545], ["Se", 0.5034, 0.1841, 0.9938], ["Se", 0.5031, 0.1861, 0.1117], ["W", 0.0017, 0.8513, 0.0538], ["Se", 0.6702, 0.5195, 0.9939], ["Se", 0.6667, 0.5167, 0.1134], ["W", 0.0024, 0.3534, 0.0544], ["Se", 0.6687, 0.0176, 0.9949], ["Se", 0.6694, 0.0188, 0.1134], ["O", 0.4143, 0.7412, 0.4937], ["Si", 0.6938, 0.5088, 0.8443], ["Si", 0.9776, 0.3062, 0.3326], ["Si", 0.0298, 0.2139, 0.2076], ["Si", 0.2366, 0.3211, 0.3438], ["O", 0.8877, 0.9299, 0.4715], ["O", 0.5524, 0.3647, 0.2872], ["Si", 0.552, 0.1116, 0.3561], ["O", 0.6689, 0.7187, 0.652], ["O", 0.5965, 0.9283, 0.7957], ["Si", 0.8565, 0.8695, 0.4181], ["Si", 0.9631, 0.5906, 0.7988], ["O", 0.449, 0.9485, 0.3596], ["N", 0.8359, 0.5823, 0.6534], ["O", 0.037, 0.1734, 0.7423], ["N", 0.434, 0.5211, 0.7236], ["O", 0.27, 0.7952, 0.5999], ["Si", 0.8672, 0.3524, 0.2385], ["Si", 0.6748, 0.5698, 0.6508], ["O", 0.0233, 0.5394, 0.8397], ["Si", 0.7443, 0.7101, 0.5535], ["N", 0.5153, 0.2228, 0.3779], ["Si", 0.5777, 0.569, 0.7573], ["N", 0.613, 0.7115, 0.7894], ["N", 0.0299, 0.4425, 0.3718], ["N", 0.7525, 0.9153, 0.3882], ["Si", 0.5084, 0.2957, 0.4766], ["O", 0.5768, 0.3452, 0.5296], ["Si", 0.6121, 0.7136, 0.851], ["O", 0.0202, 0.7303, 0.5803], ["N", 0.9637, 0.535, 0.2223], ["Si", 0.9242, 0.0844, 0.489], ["Si", 0.1062, 0.6209, 0.2603], ["Si", 0.7062, 0.4809, 0.5503], ["N", 0.0176, 0.0537, 0.2117], ["Si", 0.323, 0.0196, 0.7944], ["N", 0.1152, 0.3116, 0.3076], ["Si", 0.8779, 0.9859, 0.3436], ["O", 0.6766, 0.1238, 0.3882], ["O", 0.4401, 0.1713, 0.8072], ["N", 0.6948, 0.5861, 0.7178], ["Si", 0.2637, 0.7153, 0.4763], ["N", 0.2088, 0.7919, 0.2564], ["N", 0.2342, 0.949, 0.5297], ["Si", 0.1321, 0.8234, 0.3039], ["N", 0.0342, 0.6485, 0.3113], ["O", 0.0672, 0.3521, 0.8067], ["O", 0.167, 0.6863, 0.5205], ["N", 0.7713, 0.9447, 0.7222], ["Si", 0.7526, 0.2836, 0.8625], ["N", 0.5754, 0.4483, 0.7991], ["N", 0.8987, 0.5106, 0.7458], ["N", 0.429, 0.1584, 0.2291], ["Si", 0.159, 0.0183, 0.381], ["Si", 0.518, 0.473, 0.3099], ["Si", 0.3207, 0.9807, 0.6922], ["Si", 0.3048, 0.8483, 0.3834], ["O", 0.1102, 0.7327, 0.7852], ["Si", 0.2117, 0.1868, 0.4637], ["N", 0.2072, 0.0474, 0.4394], ["Si", 0.2116, 0.6971, 0.6455], ["N", 0.278, 0.4412, 0.3892], ["O", 0.9658, 0.7654, 0.7254], ["N", 0.6676, 0.5726, 0.5884], ["N", 0.2972, 0.8573, 0.4441], ["Si", 0.6217, 0.8424, 0.7557], ["Si", 0.2091, 0.4096, 0.2608], ["N", 0.7664, 0.6183, 0.5096], ["N", 0.373, 0.3226, 0.4585], ["Si", 0.5211, 0.2532, 0.6846], ["N", 0.0879, 0.1943, 0.4865], ["Si", 0.8652, 0.6036, 0.2036], ["O", 0.8546, 0.8542, 0.5776], ["Si", 0.676, 0.8545, 0.6709], ["N", 0.8999, 0.3682, 0.2978], ["N", 0.6361, 0.424, 0.4427], ["Si", 0.2742, 0.8041, 0.8237], ["Si", 0.4097, 0.3849, 0.6881], ["N", 0.7001, 0.878, 0.871], ["Si", 0.8705, 0.0972, 0.748], ["N", 0.7864, 0.4794, 0.3609], ["Si", 0.5165, 0.2973, 0.7696], ["Si", 0.9268, 0.4969, 0.3394], ["N", 0.8417, 0.9077, 0.2886], ["O", 0.7093, 0.3161, 0.2295], ["N", 0.6336, 0.2831, 0.7314], ["Si", 0.7049, 0.0068, 0.8379], ["N", 0.2007, 0.9026, 0.3571], ["O", 0.2343, 0.9289, 0.8396], ["O", 0.2009, 0.5723, 0.4489], ["Si", 0.7623, 0.9262, 0.5708], ["O", 0.5096, 0.46, 0.3699], ["N", 0.9054, 0.3188, 0.8869], ["Si", 0.0481, 0.417, 0.8547], ["O", 0.5382, 0.8038, 0.7051], ["O", 0.6651, 0.6157, 0.8737], ["Si", 0.2972, 0.9923, 0.4761], ["Si", 0.1741, 0.8038, 0.5569], ["O", 0.8393, 0.1268, 0.4526], ["Si", 0.7938, 0.3337, 0.7493], ["O", 0.0587, 0.5714, 0.6347], ["Si", 0.7527, 0.7394, 0.2748], ["O", 0.5889, 0.145, 0.299], ["Si", 0.0479, 0.3219, 0.7501], ["O", 0.4494, 0.1343, 0.4766], ["O", 0.2874, 0.6663, 0.8072], ["O", 0.8479, 0.6107, 0.8246], ["Si", 0.6961, 0.5898, 0.4559], ["N", 0.6465, 0.7836, 0.5349], ["O", 0.7068, 0.946, 0.6221], ["O", 0.2231, 0.1779, 0.358], ["O", 0.7947, 0.7072, 0.419], ["O", 0.4584, 0.645, 0.8716], ["O", 0.3507, 0.4119, 0.2981], ["N", 0.8782, 0.2527, 0.7327], ["O", 0.3805, 0.9144, 0.7847], ["Si", 0.4203, 0.4587, 0.4198], ["O", 0.3089, 0.7745, 0.8794], ["N", 0.8996, 0.1444, 0.353], ["Si", 0.3179, 0.6404, 0.8618], ["O", 0.2674, 0.6919, 0.3697], ["O", 0.1584, 0.455, 0.7239], ["O", 0.2825, 0.3843, 0.6605], ["O", 0.8435, 0.0839, 0.8068], ["O", 0.834, 0.4685, 0.5711], ["O", 0.3036, 0.6326, 0.6617], ["N", 0.4049, 0.2658, 0.7249], ["O", 0.8446, 0.0622, 0.5402], ["N", 0.6605, 0.1106, 0.8692], ["O", 0.6925, 0.3859, 0.8773], ["N", 0.1964, 0.4902, 0.8852], ["Si", 0.5723, 0.2456, 0.2626], ["Si", 0.9377, 0.5867, 0.609], ["Si", 0.6431, 0.3757, 0.3858], ["Si", 0.8501, 0.6081, 0.7126], ["Si", 0.2969, 0.5119, 0.6936], ["N", 0.193, 0.3314, 0.2106], ["Si", 0.9693, 0.9229, 0.2502], ["Si", 0.7834, 0.0787, 0.3994], ["N", 0.9048, 0.2414, 0.215], ["N", 0.2317, 0.99, 0.7419], ["N", 0.4481, 0.0942, 0.6634], ["N", 0.5394, 0.3944, 0.6535], ["Si", 0.1899, 0.5362, 0.393], ["O", 0.7784, 0.3195, 0.807], ["N", 0.5378, 0.6001, 0.4546], ["N", 0.2146, 0.809, 0.6884], ["O", 0.1998, 0.5475, 0.2612], ["Si", 0.1222, 0.8195, 0.735], ["N", 0.9863, 0.951, 0.3765], ["N", 0.6065, 0.6278, 0.2906], ["O", 0.0912, 0.9332, 0.2818], ["Si", 0.5308, 0.7073, 0.4937], ["N", 0.8712, 0.7464, 0.235], ["H", 0.4342, 0.114, 0.1988], ["H", 0.2867, 0.8569, 0.2362], ["H", 0.3756, 0.2058, 0.2231], ["H", 0.1055, 0.0712, 0.196], ["H", 0.2307, 0.4328, 0.9], ["H", 0.9017, 0.2493, 0.9098], ["H", 0.5601, 0.063, 0.8763], ["H", 0.7485, 0.8954, 0.9026]]}, "structure_after_r2scan": {"lattice_angstrom": [[11.424, 0.0, 0.0], [-5.712, 9.894, 0.0], [0.0, 0.0, 28.125]], "sites_fractional": [["W", 0.2089, 0.7184, 0.0583], ["Se", 0.8756, 0.3884, 0.9976], ["Se", 0.8718, 0.3832, 0.1162], ["W", 0.374, 0.0502, 0.0565], ["Se", 0.0414, 0.7187, 0.9989], ["Se", 0.0373, 0.7193, 0.118], ["W", 0.211, 0.2187, 0.0566], ["Se", 0.8732, 0.8828, 0.9975], ["Se", 0.8719, 0.8851, 0.1166], ["W", 0.3729, 0.5501, 0.0578], ["Se", 0.0411, 0.2197, 0.9983], ["Se", 0.0406, 0.2174, 0.1136], ["W", 0.5412, 0.8854, 0.0571], ["Se", 0.2086, 0.5545, 0.9985], ["Se", 0.2081, 0.5514, 0.1181], ["W", 0.5414, 0.3851, 0.0561], ["Se", 0.2068, 0.0501, 0.9973], ["Se", 0.2101, 0.0526, 0.1163], ["W", 0.7082, 0.7164, 0.0576], ["Se", 0.3748, 0.3859, 0.997], ["Se", 0.3761, 0.3844, 0.1165], ["W", 0.8708, 0.049, 0.0565], ["Se", 0.5408, 0.7169, 0.9984], ["Se", 0.5406, 0.7178, 0.1168], ["W", 0.7086, 0.2183, 0.0561], ["Se", 0.3733, 0.8826, 0.9977], ["Se", 0.3762, 0.8864, 0.117], ["W", 0.8724, 0.5513, 0.0577], ["Se", 0.5404, 0.2175, 0.9967], ["Se", 0.5421, 0.2182, 0.1151], ["W", 0.04, 0.8862, 0.0577], ["Se", 0.709, 0.5522, 0.9972], ["Se", 0.7074, 0.5496, 0.1179], ["W", 0.0414, 0.389, 0.0575], ["Se", 0.7065, 0.0502, 0.9968], ["Se", 0.7072, 0.0525, 0.1165], ["O", 0.4096, 0.7356, 0.4916], ["Si", 0.6756, 0.4984, 0.8444], ["Si", 0.9745, 0.302, 0.3305], ["Si", 0.035, 0.2197, 0.2052], ["Si", 0.2327, 0.3164, 0.3427], ["O", 0.8855, 0.9241, 0.4696], ["O", 0.5436, 0.3557, 0.2844], ["Si", 0.55, 0.1061, 0.3546], ["O", 0.6624, 0.7111, 0.6514], ["O", 0.5838, 0.9233, 0.7916], ["Si", 0.8538, 0.8636, 0.4162], ["Si", 0.9456, 0.579, 0.8002], ["O", 0.4458, 0.9433, 0.3577], ["N", 0.8271, 0.5753, 0.6533], ["O", 0.0256, 0.1668, 0.7444], ["N", 0.4206, 0.5104, 0.7226], ["O", 0.2603, 0.7878, 0.6002], ["Si", 0.8653, 0.3509, 0.2358], ["Si", 0.6656, 0.5622, 0.6504], ["O", 0.0026, 0.5292, 0.8428], ["Si", 0.7347, 0.7001, 0.5531], ["N", 0.5102, 0.2167, 0.3758], ["Si", 0.5634, 0.5595, 0.7569], ["N", 0.5976, 0.7023, 0.7888], ["N", 0.0256, 0.4384, 0.3697], ["N", 0.7498, 0.91, 0.3863], ["Si", 0.5045, 0.2894, 0.4745], ["O", 0.571, 0.3367, 0.5278], ["Si", 0.5915, 0.7018, 0.8507], ["O", 0.0119, 0.7217, 0.579], ["N", 0.9641, 0.5339, 0.2195], ["Si", 0.9211, 0.078, 0.4874], ["Si", 0.1048, 0.6169, 0.2593], ["Si", 0.6985, 0.4724, 0.5493], ["N", 0.0268, 0.0614, 0.2124], ["Si", 0.3064, 0.0084, 0.7972], ["N", 0.1132, 0.3081, 0.3058], ["Si", 0.8742, 0.981, 0.3418], ["O", 0.6725, 0.1187, 0.3878], ["O", 0.4226, 0.1619, 0.8085], ["N", 0.6822, 0.576, 0.7173], ["Si", 0.2589, 0.7095, 0.4751], ["N", 0.2036, 0.788, 0.2538], ["N", 0.2269, 0.9401, 0.5277], ["Si", 0.13, 0.8201, 0.3023], ["N", 0.0305, 0.6453, 0.3092], ["O", 0.0509, 0.3466, 0.8076], ["O", 0.1625, 0.6798, 0.5196], ["N", 0.7634, 0.9362, 0.7217], ["Si", 0.7324, 0.2714, 0.8624], ["N", 0.5586, 0.438, 0.7984], ["N", 0.8853, 0.5, 0.7464], ["N", 0.4272, 0.1452, 0.2286], ["Si", 0.1553, 0.0133, 0.3794], ["Si", 0.5159, 0.4679, 0.3075], ["Si", 0.3076, 0.9698, 0.6933], ["Si", 0.3015, 0.8429, 0.3817], ["O", 0.0933, 0.7219, 0.787], ["Si", 0.2078, 0.1817, 0.4621], ["N", 0.2016, 0.0407, 0.438], ["Si", 0.2004, 0.6887, 0.6457], ["N", 0.2748, 0.4371, 0.3878], ["O", 0.9531, 0.7558, 0.7259], ["N", 0.6572, 0.5613, 0.5879], ["N", 0.2916, 0.8507, 0.4425], ["Si", 0.6114, 0.8345, 0.754], ["Si", 0.2127, 0.41, 0.2606], ["N", 0.7583, 0.6102, 0.5089], ["N", 0.3698, 0.3164, 0.4561], ["Si", 0.5062, 0.239, 0.6852], ["N", 0.0853, 0.1905, 0.4855], ["Si", 0.8949, 0.627, 0.1986], ["O", 0.8466, 0.8435, 0.5772], ["Si", 0.6707, 0.8479, 0.67], ["N", 0.9006, 0.3674, 0.2949], ["N", 0.6339, 0.4179, 0.4408], ["Si", 0.2547, 0.7929, 0.8274], ["Si", 0.3938, 0.3733, 0.6877], ["N", 0.675, 0.8663, 0.8703], ["Si", 0.8588, 0.088, 0.749], ["N", 0.7775, 0.4718, 0.3562], ["Si", 0.4999, 0.2854, 0.7701], ["Si", 0.9224, 0.4926, 0.3372], ["N", 0.8394, 0.9017, 0.2862], ["O", 0.7077, 0.3155, 0.2276], ["N", 0.6173, 0.2707, 0.7324], ["Si", 0.6852, 0.996, 0.8362], ["N", 0.1983, 0.8983, 0.3554], ["O", 0.2138, 0.9182, 0.842], ["O", 0.1947, 0.567, 0.4472], ["Si", 0.7574, 0.9187, 0.5697], ["O", 0.5087, 0.4539, 0.3677], ["N", 0.8835, 0.3031, 0.8873], ["Si", 0.0278, 0.4056, 0.8564], ["O", 0.5304, 0.7962, 0.7029], ["O", 0.6451, 0.6042, 0.8734], ["Si", 0.2917, 0.9853, 0.4739], ["Si", 0.1665, 0.7946, 0.5564], ["O", 0.8367, 0.1204, 0.4509], ["Si", 0.7787, 0.3229, 0.7497], ["O", 0.0488, 0.5629, 0.6342], ["Si", 0.7524, 0.7344, 0.2717], ["O", 0.5919, 0.1432, 0.298], ["Si", 0.0334, 0.3141, 0.7512], ["O", 0.4436, 0.1269, 0.4748], ["O", 0.2672, 0.6554, 0.81], ["O", 0.8293, 0.6005, 0.8245], ["Si", 0.6924, 0.5841, 0.4545], ["N", 0.6393, 0.7756, 0.5344], ["O", 0.7021, 0.9391, 0.621], ["O", 0.22, 0.1733, 0.3563], ["O", 0.7922, 0.701, 0.4178], ["O", 0.438, 0.6308, 0.8722], ["O", 0.3491, 0.4118, 0.2969], ["N", 0.8643, 0.2426, 0.7333], ["O", 0.367, 0.9054, 0.7904], ["Si", 0.4172, 0.4539, 0.4182], ["O", 0.2869, 0.76, 0.883], ["N", 0.8942, 0.1394, 0.3506], ["Si", 0.2967, 0.6266, 0.8643], ["O", 0.2636, 0.6867, 0.3679], ["O", 0.1456, 0.4456, 0.7244], ["O", 0.2675, 0.3731, 0.6602], ["O", 0.8281, 0.0722, 0.8074], ["O", 0.8253, 0.4604, 0.5709], ["O", 0.2915, 0.6228, 0.6614], ["N", 0.39, 0.254, 0.7244], ["O", 0.8413, 0.0535, 0.5387], ["N", 0.6385, 0.0982, 0.8675], ["O", 0.6738, 0.3751, 0.8769], ["N", 0.1754, 0.4757, 0.8877], ["Si", 0.571, 0.2404, 0.261], ["Si", 0.9285, 0.5792, 0.6086], ["Si", 0.6362, 0.3719, 0.3833], ["Si", 0.8393, 0.5984, 0.7125], ["Si", 0.2823, 0.5012, 0.6933], ["N", 0.198, 0.3366, 0.2093], ["Si", 0.9703, 0.925, 0.2486], ["Si", 0.7798, 0.0729, 0.3979], ["N", 0.9062, 0.2433, 0.2109], ["N", 0.2204, 0.9778, 0.7436], ["N", 0.4332, 0.0814, 0.6631], ["N", 0.5284, 0.3856, 0.6549], ["Si", 0.1857, 0.5314, 0.3915], ["O", 0.763, 0.3111, 0.8074], ["N", 0.5347, 0.5952, 0.4527], ["N", 0.2015, 0.7977, 0.6893], ["O", 0.2005, 0.547, 0.2609], ["Si", 0.1088, 0.8077, 0.7363], ["N", 0.983, 0.9454, 0.3742], ["N", 0.6064, 0.6212, 0.2867], ["O", 0.0899, 0.93, 0.2799], ["Si", 0.5258, 0.7014, 0.4922], ["N", 0.8722, 0.7471, 0.2305], ["H", 0.4263, 0.0802, 0.2041], ["H", 0.285, 0.8505, 0.2343], ["H", 0.3806, 0.1939, 0.2155], ["H", 0.1238, 0.0872, 0.2037], ["H", 0.2111, 0.4141, 0.8975], ["H", 0.8779, 0.2289, 0.9084], ["H", 0.5372, 0.0509, 0.8732], ["H", 0.6875, 0.8799, 0.9059]]}, "definitions": "The barrier for holes is the channel's valence edge less the insulator's, and that for electrons is the insulator's conduction edge less the channel's. By our own rule, the glass's valence edge passes over one filled level for every 20 anions, which in oxides usually puts it 0.2 to 0.7 eV under the highest, and with nitrogen can put it further. Its conduction edge passes over up to as many empty levels that are spread over fewer than ten atoms.", "run_times": ["r²SCAN and HSE06 on the channel in our DFT code, 2 runs (3 to 12 atoms): 24 to 45 s each on 16 vCPUs (AMD EPYC, Intel Xeon).", "melt, quench and vibrations of the glass with PET-MAD, 6 runs (125 atoms): 1,807 to 3,124 s each on 4 vCPUs (AMD EPYC).", "r²SCAN relaxation of the glass in our DFT code, 5 runs (125 atoms): 89 to 434 s each on 16 vCPUs (AMD EPYC).", "levels of the glass in our DFT code, once with HSE06 and twice with dielectric-dependent PBE0, 5 runs (125 atoms): 281 to 481 s each on 16 vCPUs (AMD EPYC, Intel Xeon).", "r²SCAN relaxation of the glass in our DFT code, with no result: 279 s on 16 vCPUs (AMD EPYC).", "melt and quench of the film with PET-MAD, 16 runs (162 atoms): 1,185 to 2,936 s each on 4 vCPUs (AMD EPYC, Intel Xeon).", "relaxation of the sheet on the film with PET-MAD and D3, 16 runs (198 atoms): 242 to 964 s each on 4 vCPUs (AMD EPYC, Intel Xeon).", "r²SCAN+rVV10 relaxation of the stack in our DFT code, 16 runs (198 atoms): 96 to 207 s each on 16 vCPUs (AMD EPYC, Intel Xeon)."]}